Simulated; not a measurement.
{"material": "amorphous Tb₀.₇La₀.₃O₁.₅ on GaN", "family": "amorphous insulators on GaN and silicon carbide", "design": {"channel": "GaN", "host": "Tb", "guest": "La", "share": 0.3, "nitrogen": 0}, "what": "band alignment of amorphous Tb₀.₇La₀.₃O₁.₅ on GaN(0001)", "method": "The line-up is the mean of 10 stacks in r²SCAN, and the insulator's edges are the median of 6 vibrating cells in dielectric-dependent PBE0. All were quenched with the learned potential PET-MAD. The channel's edges are HSE06's, with spin–orbit coupling. The code is our DFT code, but for the channel's lattice and spin–orbit shift and the permittivity, which are VASP's. The interfaces are abrupt, with no interlayer. A stack has a gap if r²SCAN gives it over 0.3 eV at its one k-point. The others are averaged in, and the barriers are unsound if they are the majority. The optical permittivity is from r²SCAN in VASP.", "check_against_measurements": {"summary": "Barriers for holes were compared with 18 photoemission values from three groups, mostly of simple oxides on GaN. A change of insulator within one group's values was 0.63 eV off, against 1.03 eV for predicting no change, but among the metal oxides alone it was hardly better than predicting no change. Barriers for electrons failed the same check (1.6 eV off, no better than no change), and oxynitrides, the interface's own dipole and the other properties are unchecked.", "properties": {"barrier for holes": {"bar": "missed, with an error in a change of 0.63 eV, where 0.5 was allowed and predicting no change gives 1.03", "least_change_taken_as_resolved": "0.65 eV"}}, "failed": {"barrier for electrons": "an error in a change of 1.63 eV, against a bar of 0.50 and 1.60 for predicting no change"}}, "known_limit": "Against 12 measured cases on GaN and SiC, ten of this method's conduction edges were within about 0.8 eV, as often high as low. MgO's was about 3 eV too low, and that of an oxide of Al and Ti 1.5 eV too high. So a change in the barrier for electrons between insulators was no better than predicting none. Where our DFT code holds a lanthanide's 4f shell in the core, it uses pslibrary's PAW files with an added f projector. That projector was set by agreement with VASP, so a repeat in VASP isn't wholly independent.", "caveats": ["The learned potential treated Tb as Y. DFT has Tb with its 4f shell in the core, so the edges leave out any 4f levels.", "By our own rule, a cell is partly crystallised if its cations' strongest Bragg peak is over half a perfect crystal's. Glassy ones have 0.15 to 0.4 of it, and some lie between.", "The hybrid's gaps of these glasses can miss those of real films by about 2 eV either way. Silica's is 9.9 eV against a measured 8.9 (Afanas'ev and Stesmans, 2000), and MgO's barriers on GaN are 2.3 eV for holes and 0.1 for electrons, against a measured 1.2 and 2.8 (Supardan and colleagues, 2019)."], "percent_of_stacks_with_a_gap": 100.0, "channel_gap_ev": 3.154, "values": {"electron_barrier_ev": 1.801, "hole_barrier_ev": 0.393, "insulator_gap_ev": 5.349, "density_g_cm3": 7.216, "optical_permittivity": 3.951}, "standard_errors_of_sampling": {"electron_barrier_ev": 0.123, "hole_barrier_ev": 0.106, "insulator_gap_ev": 0.061, "density_g_cm3": 0.106, "optical_permittivity": 0.044}, "partly_crystallised_but_counted_with_the_rest": {"stacks": "2 of 10", "cells_of_the_glass": "0 of 6"}, "definitions": "The barrier for holes is the channel's valence edge less the insulator's, and that for electrons is the insulator's conduction edge less the channel's. By our own rule, the glass's valence edge passes over one filled level for every 20 anions, which in oxides usually puts it 0.2 to 0.7 eV under the highest, and with nitrogen can put it further. Its conduction edge passes over up to as many empty levels that are spread over fewer than ten atoms.", "run_times": ["r²SCAN and HSE06 on the channel's crystal in our DFT code (4 atoms): 11 s on 16 vCPUs (Intel Xeon).", "melt, quench and vibrations of the glass with PET-MAD, 6 runs (100 atoms): 1,572 to 2,591 s each on 4 vCPUs (AMD EPYC).", "r²SCAN relaxation of the glass in our DFT code, 6 runs (100 atoms): 212 to 774 s each on 16 vCPUs (AMD EPYC, Intel Xeon).", "levels of the glass in our DFT code, once with HSE06 and twice with dielectric-dependent PBE0, 6 runs (100 atoms): 297 to 565 s each on 16 vCPUs (AMD EPYC, Intel Xeon).", "melt and quench of the insulator on the channel with PET-MAD, 10 runs (277 atoms): 703 to 4,373 s each on 16 vCPUs (AMD EPYC, Intel Xeon).", "r²SCAN relaxation of the stack in our DFT code, 10 runs (367 atoms): 585 to 1,460 s each on 16 vCPUs (AMD EPYC, Intel Xeon)."]}